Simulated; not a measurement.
{"formula": "CaIn2SnO6", "space_group": "R3", "property": "band gap under pressure", "method": {"name": "r²SCAN, from cells of slightly less and more volume with the shape and atoms relaxed, at 0 K", "program": "dft", "known_error": "In our tests of r²SCAN on nine mostly stiff crystals without moments, the gap's dE/d ln V was on average 1.0 eV from the measured one and its dE/dP 7 meV per GPa, though a soft crystal's error per GPa can be many times that."}, "notes": ["The slopes leave out spin–orbit coupling, which can change them.", "The remaining notes are on the crystal's structure and ground state.", "The gap of an oxide of Zn, Cd, In or tetravalent Sn in r²SCAN is often half the real one."], "values": {"gap_slope_with_pressure_meV_per_GPa": 40.0, "gap_slope_with_log_volume_eV": -6.23, "least_direct_gap_slope_with_log_volume_eV": -6.16, "hydrostatic_bulk_modulus_GPa": 156}, "structure": {"cell": {"a": 5.53, "c": 14.744}, "sites": [["Ca", "3a", 0, 0, 0], ["In", "3a", 0, 0, 0.2156], ["In", "3a", 0, 0, 0.7206], ["Sn", "3a", 0, 0, 0.5128], ["O", "9b", 0.0118, 0.3579, 0.7827], ["O", "9b", 0.0635, 0.6897, 0.2755]], "relaxed_in": "r²SCAN", "starting_structure": "a calculated one from the Alexandria database"}, "ground_state": {"method": "r²SCAN", "program": "dft", "energy_above_hull_meV_per_atom": 35, "band_gap_eV": 2.4, "band_gap_with_spin_orbit_eV": 2.4, "magnetic_order": "none"}, "notes_on_the_results": {"notes": ["With 2% less and more volume (steps of 0.02 in ln V), and the shape and atoms relaxed, the pressure changes by +3.25 and −2.98 GPa, which is a bulk modulus of 156 GPa. Each 1% of volume changes a by 0.27% and c by 0.47%.", "The r²SCAN gap changes by +124 meV when squeezed and by −125 meV when stretched, so dE/d ln V is −6.23 eV and dE/dP is 40.0 meV per GPa.", "The least direct gap changes by +123 meV when squeezed and by −124 meV when stretched, so its dE/d ln V is −6.16 eV and its dE/dP is 39.5 meV per GPa."]}, "run_times": {"this_property": ["r²SCAN relaxation in a fixed cell, 5 runs (10 atoms, 7×7×7 k-mesh): from 9 s (1 step) to 15 s (5 steps) on 16 vCPUs (AMD EPYC), summing to 59 s.", "r²SCAN single point with band energies, 3 runs (10 atoms, 4×4×4 k-mesh, bands at 54 k-points): 12 s each on 4 vCPUs (AMD EPYC), summing to 36 s.", "Together these used 18 vCPU-minutes."]}}